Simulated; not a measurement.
{"formula": "Ti5WZn2", "space_group": "I4/mmm", "property": "magnetic ground state among collinear orders", "method": {"name": "r²SCAN", "program": "dft", "known_error": "On metals with no moment on V to Ni or in an f shell in our tests, it told rightly whether a magnet has a net moment or is an antiferromagnet in 4 of 7, gave moments to 7 of 18 that have no magnetic order, and made weak magnets' moments several times too large. Its competing phases and elements may have used any of our builds. Put on one zero, their energies agreed within 0.13 meV per atom in nine of ten, but about one magnetic run in fifty ended in another state."}, "notes": ["The moments are spins alone, and a site's is that within a sphere whose radius is about 0.4 of its atom's shortest bond.", "A label such as Ti1 counts that element's sites, in the structure's order.", "The values with spin–orbit coupling rest on a further run, with no atom moved and the spins started along c. All the others leave it out.", "r²SCAN can give a metal moments that are too large, or that the real one lacks, and can choose the wrong order."], "caution": "Some of these results are doubtful; see the notes after them.", "structure": {"cell": {"a": 4.565, "c": 12.328}, "sites": [["Ti", "2a", 0, 0, 0], ["Ti", "8g", 0, 0.5, 0.1239], ["W", "2b", 0, 0, 0.5], ["Zn", "4e", 0, 0, 0.25]], "relaxed_in": "r²SCAN", "starting_structure": "a calculated one from the Alexandria database"}, "values": {"magnetic_order": "ferromagnetic", "kind_of_order_is_decided_in_this_method": false, "net_moment_μB_per_formula_unit": 2.8, "magnetisation_T": 0.25, "site_moments_μB": {"Ti1": 1.03, "Ti2": 0.31, "W": -0.22}, "spin_polarisation_at_fermi_level_percent": -12, "with_spin_orbit": {"sizes_of_spin_moments_μB": {"Ti": {"from": 0.31, "to": 1.05}, "W": 0.22}, "net_spin_moment_μB_per_formula_unit": 2.85}, "without_it_on_the_same_k_points": {"sizes_of_spin_moments_μB": {"Ti": {"from": 0.31, "to": 1.04}, "W": 0.22}, "net_spin_moment_μB_per_formula_unit": 2.82}, "list_of_orders": [{"order": "parallel spins", "energy_meV_per_magnetic_atom": 0}, {"order": "spins opposed in 1/4 of the Ti1–Ti1 pairs at 4.56 Å and 1/4 at 6.96 Å", "energy_meV_per_magnetic_atom": 3.9}, {"order": "spins opposed in none of the Ti1–Ti1 pairs at 4.56 Å and all at 6.96 Å", "energy_meV_per_magnetic_atom": 5.5}, {"order": "spins opposed in half of the Ti1–Ti1 pairs at 4.56 Å and half at 6.96 Å", "energy_meV_per_magnetic_atom": 19.9}, {"order": "spins opposed in all of the Ti1–Ti1 pairs at 4.56 Å and half at 6.96 Å", "energy_meV_per_magnetic_atom": 45}]}, "ground_state": {"method": "r²SCAN", "program": "dft", "energy_above_hull_meV_per_atom": 37}, "notes_on_the_results": {"notes": ["By their coarse meshes of k-points, the list's energies can be several meV off.", "The polarisation is averaged over about 0.1 eV, and is negative since it favours the minority spin.", "The magnetic order is undecided, since the lowest states are too close to rank with confidence. One of them has opposed spins and no net moment, and the values are for another.", "This is the lowest state found from seven collinear starts. The list's distances and energies, per magnetic atom, are from rougher runs with fewer k-points, on the structure relaxed from parallel spins. With the two compared states relaxed and with the full k-points, the best other state lies 3.0 meV per magnetic atom higher. The list leaves out the state without moments, which lies at +122. The atoms that count as magnetic here are 1/5 of the Ti."]}}